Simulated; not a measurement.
{"material": "amorphous Ca₀.₆Al₀.₄O₁.₂ on 4H-SiC", "family": "amorphous insulators on GaN and silicon carbide", "design": {"channel": "4H-SiC", "host": "Ca", "guest": "Al", "share": 0.4, "nitrogen": 0}, "what": "one periodic stack of amorphous Ca₀.₆Al₀.₄O₁.₂ and 4H-SiC(0001), with two interfaces", "formula": "Al20Ca30C120H24O72Si120", "method": "Quenched from the melt with the learned potential PET-MAD, and partly relaxed in r²SCAN with the channel's inner planes held. The barriers use this stack's line-up, HSE06 edges for the channel, and dielectric-dependent PBE0 edges for the vibrating glass. The channel is two mirrored halves, whose backs are capped with hydrogen and face each other across a gap.", "check_against_measurements": {"summary": "Barriers for holes were compared with 18 photoemission values from three groups, mostly of simple oxides on GaN. A change of insulator within one group's values was 0.63 eV off, against 1.03 eV for predicting no change, but among the metal oxides alone it was hardly better than predicting no change. Barriers for electrons failed the same check (1.6 eV off, no better than no change), and oxynitrides, the interface's own dipole and the other properties are unchecked.", "properties": {"barrier for holes": {"bar": "missed, with an error in a change of 0.63 eV, where 0.5 was allowed and predicting no change gives 1.03", "least_change_taken_as_resolved": "0.65 eV"}}, "failed": {"barrier for electrons": "an error in a change of 1.63 eV, against a bar of 0.50 and 1.60 for predicting no change"}}, "known_limit": "Against 12 measured cases on GaN and SiC, ten of this method's conduction edges were within about 0.8 eV, as often high as low. MgO's was about 3 eV too low, and that of an oxide of Al and Ti 1.5 eV too high. So a change in the barrier for electrons between insulators was no better than predicting none.", "caveats": ["By our own rule, a cell is partly crystallised if its cations' strongest Bragg peak is over half a perfect crystal's. Glassy ones have 0.15 to 0.4 of it, and some lie between.", "The hybrid's gaps of these glasses can miss those of real films by about 2 eV either way. Silica's is 9.9 eV against a measured 8.9 (Afanas'ev and Stesmans, 2000), and MgO's barriers on GaN are 2.3 eV for holes and 0.1 for electrons, against a measured 1.2 and 2.8 (Supardan and colleagues, 2019)."], "quench_ps": 13.8, "partly_crystallised": false, "strongest_bragg_peak_of_the_cations": 0.304, "barriers_ev": {"electrons": 1.236, "holes": 1.622}, "r2scan_gap_at_one_k_point_ev": 1.89, "largest_force_left_ev_angstrom": 0.061, "structure_from_learned_potential": {"lattice_angstrom": [[9.228, 5.328, 0.0], [-9.228, 5.328, 0.0], [0.0, 0.0, 48.87]], "sites_fractional": [["Si", 0.0019, 0.5029, 0.5632], ["Si", 0.162, 0.8326, 0.561], ["Si", 0.999, 0.9973, 0.5593], ["Si", 0.1664, 0.3322, 0.5617], ["Si", 0.3313, 0.6697, 0.5629], ["Si", 0.3291, 0.165, 0.5608], ["Si", 0.4948, 0.5017, 0.5593], ["Si", 0.6654, 0.8394, 0.5615], ["Si", 0.4963, 0.0024, 0.5598], ["Si", 0.667, 0.3398, 0.5617], ["Si", 0.8317, 0.6692, 0.5596], ["Si", 0.8325, 0.1705, 0.5599], ["C", 0.166, 0.6682, 0.5488], ["C", 0.3296, 0.9996, 0.5482], ["C", 0.1651, 0.1668, 0.5476], ["C", 0.3291, 0.5016, 0.5484], ["C", 0.4983, 0.8354, 0.5483], ["C", 0.4981, 0.3341, 0.5483], ["C", 0.6634, 0.6702, 0.5484], ["C", 0.8325, 0.0023, 0.548], ["C", 0.6652, 0.1712, 0.5483], ["C", 0.8339, 0.5016, 0.5485], ["C", 0.9987, 0.8327, 0.5466], ["C", 0.001, 0.3355, 0.5491], ["Si", 0.1664, 0.6667, 0.5099], ["Si", 0.3323, 0.9996, 0.5092], ["Si", 0.1665, 0.1669, 0.5091], ["Si", 0.3321, 0.5003, 0.5095], ["Si", 0.4994, 0.8332, 0.5095], ["Si", 0.4998, 0.3333, 0.5093], ["Si", 0.666, 0.6677, 0.5093], ["Si", 0.8329, 0.0002, 0.5092], ["Si", 0.6665, 0.1679, 0.5093], ["Si", 0.8338, 0.5, 0.5096], ["Si", 0.0001, 0.8329, 0.5086], ["Si", 0.0005, 0.334, 0.5098], ["C", 0.1667, 0.5, 0.4965], ["C", 0.3333, 0.8333, 0.4965], ["C", 0.1667, 1.0, 0.4965], ["C", 0.3333, 0.3333, 0.4965], ["C", 0.5, 0.6667, 0.4965], ["C", 0.5, 0.1667, 0.4965], ["C", 0.6667, 0.5, 0.4965], ["C", 0.8333, 0.8333, 0.4965], ["C", 0.6667, 1.0, 0.4965], ["C", 0.8333, 0.3333, 0.4965], ["C", 0.0, 0.6667, 0.4965], ["C", 0.0, 0.1667, 0.4965], ["Si", 0.1667, 0.5, 0.4577], ["Si", 0.3333, 0.8333, 0.4577], ["Si", 0.1667, 1.0, 0.4577], ["Si", 0.3333, 0.3333, 0.4577], ["Si", 0.5, 0.6667, 0.4577], ["Si", 0.5, 0.1667, 0.4577], ["Si", 0.6667, 0.5, 0.4577], ["Si", 0.8333, 0.8333, 0.4577], ["Si", 0.6667, 1.0, 0.4577], ["Si", 0.8333, 0.3333, 0.4577], ["Si", 0.0, 0.6667, 0.4577], ["Si", 0.0, 0.1667, 0.4577], ["C", 0.1667, 0.6667, 0.4448], ["C", 0.3333, 0.0, 0.4448], ["C", 0.1667, 0.1667, 0.4448], ["C", 0.3333, 0.5, 0.4448], ["C", 0.5, 0.8333, 0.4448], ["C", 0.5, 0.3333, 0.4448], ["C", 0.6667, 0.6667, 0.4448], ["C", 0.8333, 0.0, 0.4448], ["C", 0.6667, 0.1667, 0.4448], ["C", 0.8333, 0.5, 0.4448], ["C", 0.0, 0.8333, 0.4448], ["C", 0.0, 0.3333, 0.4448], ["Si", 0.1667, 0.6667, 0.4062], ["Si", 0.3333, 0.0, 0.4062], ["Si", 0.1667, 0.1667, 0.4062], ["Si", 0.3333, 0.5, 0.4062], ["Si", 0.5, 0.8333, 0.4062], ["Si", 0.5, 0.3333, 0.4062], ["Si", 0.6667, 0.6667, 0.4062], ["Si", 0.8333, 0.0, 0.4062], ["Si", 0.6667, 0.1667, 0.4062], ["Si", 0.8333, 0.5, 0.4062], ["Si", 0.0, 0.8333, 0.4062], ["Si", 0.0, 0.3333, 0.4062], ["C", 1.0, 0.5, 0.3934], ["C", 0.1667, 0.8333, 0.3934], ["C", 0.0, 0.0, 0.3934], ["C", 0.1667, 0.3333, 0.3934], ["C", 0.3333, 0.6667, 0.3934], ["C", 0.3333, 0.1667, 0.3934], ["C", 0.5, 0.5, 0.3934], ["C", 0.6667, 0.8333, 0.3934], ["C", 0.5, 1.0, 0.3934], ["C", 0.6667, 0.3333, 0.3934], ["C", 0.8333, 0.6667, 0.3934], ["C", 0.8333, 0.1667, 0.3934], ["Si", 1.0, 0.5, 0.3547], ["Si", 0.1667, 0.8333, 0.3547], ["Si", 0.0, 0.0, 0.3547], ["Si", 0.1667, 0.3333, 0.3547], ["Si", 0.3333, 0.6667, 0.3547], ["Si", 0.3333, 0.1667, 0.3547], ["Si", 0.5, 0.5, 0.3547], ["Si", 0.6667, 0.8333, 0.3547], ["Si", 0.5, 1.0, 0.3547], ["Si", 0.6667, 0.3333, 0.3547], ["Si", 0.8333, 0.6667, 0.3547], ["Si", 0.8333, 0.1667, 0.3547], ["C", 0.1667, 0.6667, 0.3418], ["C", 0.3333, 0.0, 0.3418], ["C", 0.1667, 0.1667, 0.3418], ["C", 0.3333, 0.5, 0.3418], ["C", 0.5, 0.8333, 0.3418], ["C", 0.5, 0.3333, 0.3418], ["C", 0.6667, 0.6667, 0.3418], ["C", 0.8333, 0.0, 0.3418], ["C", 0.6667, 0.1667, 0.3418], ["C", 0.8333, 0.5, 0.3418], ["C", 0.0, 0.8333, 0.3418], ["C", 0.0, 0.3333, 0.3418], ["H", 0.1667, 0.6667, 0.3199], ["H", 0.3333, 0.0, 0.3199], ["H", 0.1667, 0.1667, 0.3199], ["H", 0.3333, 0.5, 0.3199], ["H", 0.5, 0.8333, 0.3199], ["H", 0.5, 0.3333, 0.3199], ["H", 0.6667, 0.6667, 0.3199], ["H", 0.8333, 0.0, 0.3199], ["H", 0.6667, 0.1667, 0.3199], ["H", 0.8333, 0.5, 0.3199], ["H", 0.0, 0.8333, 0.3199], ["H", 0.0, 0.3333, 0.3199], ["Si", 0.0006, 0.5037, 0.9974], ["Si", 0.1684, 0.8339, 0.9981], ["Si", 0.9987, 0.001, 0.0003], ["Si", 0.169, 0.3378, 0.007], ["Si", 0.3377, 0.6727, 0.9984], ["Si", 0.3335, 0.166, 0.0012], ["Si", 0.5071, 0.5009, 0.998], ["Si", 0.6676, 0.8381, 0.0015], ["Si", 0.5008, 0.0016, 0.9995], ["Si", 0.6656, 0.3319, 0.9999], ["Si", 0.835, 0.6756, 0.9995], ["Si", 0.8374, 0.1692, 0.9993], ["C", 0.1673, 0.6665, 0.0118], ["C", 0.3337, 0.9997, 0.0132], ["C", 0.1659, 0.1679, 0.0126], ["C", 0.3391, 0.5034, 0.0113], ["C", 0.5007, 0.8365, 0.0131], ["C", 0.5007, 0.3344, 0.013], ["C", 0.6665, 0.6686, 0.013], ["C", 0.8364, 0.0044, 0.0136], ["C", 0.6706, 0.1681, 0.0125], ["C", 0.8332, 0.5037, 0.011], ["C", 0.0026, 0.8372, 0.0124], ["C", 0.0012, 0.3375, 0.0126], ["Si", 0.1667, 0.6671, 0.0507], ["Si", 0.3336, 0.9993, 0.0514], ["Si", 0.1662, 0.1659, 0.0523], ["Si", 0.3353, 0.5016, 0.0516], ["Si", 0.4996, 0.8343, 0.0515], ["Si", 0.5009, 0.3339, 0.0515], ["Si", 0.6666, 0.6664, 0.0515], ["Si", 0.8335, 0.0006, 0.0518], ["Si", 0.6671, 0.1664, 0.0513], ["Si", 0.8335, 0.5012, 0.0507], ["Si", 0.0002, 0.8336, 0.0513], ["Si", 0.9996, 0.3343, 0.052], ["C", 0.1667, 0.5, 0.0643], ["C", 0.3333, 0.8333, 0.0643], ["C", 0.1667, 1.0, 0.0643], ["C", 0.3333, 0.3333, 0.0643], ["C", 0.5, 0.6667, 0.0643], ["C", 0.5, 0.1667, 0.0643], ["C", 0.6667, 0.5, 0.0643], ["C", 0.8333, 0.8333, 0.0643], ["C", 0.6667, 1.0, 0.0643], ["C", 0.8333, 0.3333, 0.0643], ["C", 0.0, 0.6667, 0.0643], ["C", 0.0, 0.1667, 0.0643], ["Si", 0.1667, 0.5, 0.103], ["Si", 0.3333, 0.8333, 0.103], ["Si", 0.1667, 1.0, 0.103], ["Si", 0.3333, 0.3333, 0.103], ["Si", 0.5, 0.6667, 0.103], ["Si", 0.5, 0.1667, 0.103], ["Si", 0.6667, 0.5, 0.103], ["Si", 0.8333, 0.8333, 0.103], ["Si", 0.6667, 1.0, 0.103], ["Si", 0.8333, 0.3333, 0.103], ["Si", 0.0, 0.6667, 0.103], ["Si", 0.0, 0.1667, 0.103], ["C", 0.1667, 0.6667, 0.1159], ["C", 0.3333, 0.0, 0.1159], ["C", 0.1667, 0.1667, 0.1159], ["C", 0.3333, 0.5, 0.1159], ["C", 0.5, 0.8333, 0.1159], ["C", 0.5, 0.3333, 0.1159], ["C", 0.6667, 0.6667, 0.1159], ["C", 0.8333, 0.0, 0.1159], ["C", 0.6667, 0.1667, 0.1159], ["C", 0.8333, 0.5, 0.1159], ["C", 0.0, 0.8333, 0.1159], ["C", 0.0, 0.3333, 0.1159], ["Si", 0.1667, 0.6667, 0.1546], ["Si", 0.3333, 0.0, 0.1546], ["Si", 0.1667, 0.1667, 0.1546], ["Si", 0.3333, 0.5, 0.1546], ["Si", 0.5, 0.8333, 0.1546], ["Si", 0.5, 0.3333, 0.1546], ["Si", 0.6667, 0.6667, 0.1546], ["Si", 0.8333, 0.0, 0.1546], ["Si", 0.6667, 0.1667, 0.1546], ["Si", 0.8333, 0.5, 0.1546], ["Si", 0.0, 0.8333, 0.1546], ["Si", 0.0, 0.3333, 0.1546], ["C", 1.0, 0.5, 0.1673], ["C", 0.1667, 0.8333, 0.1673], ["C", 0.0, 0.0, 0.1673], ["C", 0.1667, 0.3333, 0.1673], ["C", 0.3333, 0.6667, 0.1673], ["C", 0.3333, 0.1667, 0.1673], ["C", 0.5, 0.5, 0.1673], ["C", 0.6667, 0.8333, 0.1673], ["C", 0.5, 1.0, 0.1673], ["C", 0.6667, 0.3333, 0.1673], ["C", 0.8333, 0.6667, 0.1673], ["C", 0.8333, 0.1667, 0.1673], ["Si", 1.0, 0.5, 0.2061], ["Si", 0.1667, 0.8333, 0.2061], ["Si", 0.0, 0.0, 0.2061], ["Si", 0.1667, 0.3333, 0.2061], ["Si", 0.3333, 0.6667, 0.2061], ["Si", 0.3333, 0.1667, 0.2061], ["Si", 0.5, 0.5, 0.2061], ["Si", 0.6667, 0.8333, 0.2061], ["Si", 0.5, 1.0, 0.2061], ["Si", 0.6667, 0.3333, 0.2061], ["Si", 0.8333, 0.6667, 0.2061], ["Si", 0.8333, 0.1667, 0.2061], ["C", 0.1667, 0.6667, 0.219], ["C", 0.3333, 0.0, 0.219], ["C", 0.1667, 0.1667, 0.219], ["C", 0.3333, 0.5, 0.219], ["C", 0.5, 0.8333, 0.219], ["C", 0.5, 0.3333, 0.219], ["C", 0.6667, 0.6667, 0.219], ["C", 0.8333, 0.0, 0.219], ["C", 0.6667, 0.1667, 0.219], ["C", 0.8333, 0.5, 0.219], ["C", 0.0, 0.8333, 0.219], ["C", 0.0, 0.3333, 0.219], ["H", 0.1667, 0.6667, 0.2409], ["H", 0.3333, 0.0, 0.2409], ["H", 0.1667, 0.1667, 0.2409], ["H", 0.3333, 0.5, 0.2409], ["H", 0.5, 0.8333, 0.2409], ["H", 0.5, 0.3333, 0.2409], ["H", 0.6667, 0.6667, 0.2409], ["H", 0.8333, 0.0, 0.2409], ["H", 0.6667, 0.1667, 0.2409], ["H", 0.8333, 0.5, 0.2409], ["H", 0.0, 0.8333, 0.2409], ["H", 0.0, 0.3333, 0.2409], ["Ca", 0.8089, 0.8451, 0.8828], ["O", 0.4575, 0.3331, 0.6344], ["O", 0.3237, 0.1623, 0.5944], ["Ca", 0.1754, 0.6897, 0.6275], ["Ca", 0.4888, 0.7632, 0.6952], ["Al", 0.9478, 0.435, 0.796], ["Ca", 0.3682, 0.8618, 0.745], ["O", 0.4868, 0.4961, 0.5933], ["O", 0.5354, 0.4245, 0.8817], ["O", 0.6972, 0.3691, 0.6691], ["Ca", 0.9234, 0.2264, 0.7461], ["O", 0.7627, 0.3933, 0.7916], ["O", 0.0352, 0.1248, 0.7703], ["O", 0.0028, 0.8541, 0.8113], ["Ca", 0.4383, 0.0945, 0.6307], ["O", 0.1629, 0.828, 0.9655], ["O", 0.7465, 0.3173, 0.8834], ["Ca", 0.6765, 0.122, 0.6892], ["O", 0.6615, 0.0564, 0.6424], ["O", 0.4301, 0.1486, 0.9201], ["Al", 0.0947, 0.0551, 0.6655], ["Ca", 0.0634, 0.1752, 0.8194], ["O", 0.9967, 0.978, 0.5925], ["Al", 0.0858, 0.7775, 0.7918], ["O", 0.646, 0.3104, 0.9664], ["O", 0.0019, 0.4655, 0.6711], ["Al", 0.6824, 0.5774, 0.9433], ["Al", 0.7194, 0.4715, 0.8865], ["O", 0.1203, 0.2753, 0.927], ["O", 0.6819, 0.856, 0.9687], ["Al", 0.3543, 0.7829, 0.8861], ["O", 0.2964, 0.888, 0.6539], ["Ca", 0.5013, 0.119, 0.8814], ["Al", 0.5234, 0.5409, 0.7924], ["O", 0.1461, 0.8317, 0.5948], ["Al", 0.8355, 0.7278, 0.6545], ["O", 0.8996, 0.0639, 0.8545], ["O", 0.5264, 0.5014, 0.9647], ["Ca", 0.4978, 0.6707, 0.6246], ["O", 0.7033, 0.9545, 0.7143], ["O", 0.5341, 0.9299, 0.8904], ["Ca", 0.2829, 0.4655, 0.7563], ["Ca", 0.0721, 0.1488, 0.8854], ["O", 0.9545, 0.6777, 0.6387], ["O", 0.4501, 0.9796, 0.7037], ["O", 0.2844, 0.7667, 0.8538], ["Ca", 0.087, 0.7899, 0.8663], ["Al", 0.9935, 0.7619, 0.7255], ["O", 0.9904, 0.4897, 0.9645], ["O", 0.2576, 0.3064, 0.859], ["O", 0.9455, 0.8968, 0.7253], ["O", 0.5355, 0.4596, 0.8231], ["O", 0.8287, 0.7016, 0.9659], ["Al", 0.4809, 0.1622, 0.953], ["Al", 0.6045, 0.4628, 0.6135], ["O", 0.672, 0.6045, 0.6374], ["Al", 0.2835, 0.9292, 0.688], ["O", 0.7046, 0.6605, 0.7838], ["O", 0.33, 0.1597, 0.9683], ["O", 0.0082, 0.5025, 0.5962], ["Al", 0.9876, 0.8186, 0.6106], ["Ca", 0.0956, 0.5484, 0.7235], ["Ca", 0.7397, 0.5087, 0.7554], ["O", 0.0444, 0.9364, 0.8928], ["Ca", 0.5178, 0.2591, 0.7998], ["Al", 0.2952, 0.2822, 0.6154], ["O", 0.664, 0.8627, 0.5958], ["Ca", 0.8556, 0.4244, 0.6312], ["O", 0.5035, 0.0108, 0.5936], ["Al", 0.656, 0.0173, 0.6084], ["Al", 0.9751, 0.1441, 0.9447], ["O", 0.1735, 0.3168, 0.5955], ["Al", 0.8166, 0.8596, 0.947], ["Ca", 0.2803, 0.6851, 0.8141], ["O", 0.3988, 0.5981, 0.7923], ["O", 0.3353, 0.6574, 0.7283], ["Ca", 0.5333, 0.8358, 0.9331], ["O", 0.3539, 0.6802, 0.9659], ["O", 0.8314, 0.6786, 0.5928], ["O", 0.969, 0.9125, 0.6425], ["O", 0.8749, 0.5918, 0.7109], ["O", 0.9666, 0.0787, 0.6836], ["O", 0.7492, 0.4959, 0.9224], ["O", 0.1425, 0.33, 0.7202], ["Ca", 0.1914, 0.9725, 0.9286], ["O", 0.9906, 0.0051, 0.9659], ["O", 0.1716, 0.2095, 0.6438], ["Ca", 0.1602, 0.3806, 0.6764], ["O", 0.2703, 0.8553, 0.7848], ["O", 0.9822, 0.7244, 0.7605], ["O", 0.2269, 0.8137, 0.9049], ["O", 0.8182, 0.1623, 0.594], ["O", 0.0442, 0.4487, 0.7655], ["O", 0.8624, 0.1832, 0.9659], ["Ca", 0.3517, 0.4396, 0.9063], ["Ca", 0.5404, 0.4649, 0.6732], ["O", 0.2259, 0.0608, 0.6872], ["O", 0.3356, 0.6752, 0.5961], ["Ca", 0.8144, 0.3373, 0.9336], ["O", 0.5019, 0.015, 0.9659], ["O", 0.3932, 0.5661, 0.6651], ["O", 0.7495, 0.7572, 0.6823], ["O", 0.4734, 0.397, 0.7672], ["O", 0.8554, 0.0038, 0.9232], ["O", 0.8321, 0.631, 0.8675], ["Ca", 0.8036, 0.6065, 0.8219], ["Al", 0.4353, 0.3452, 0.8514], ["O", 0.9531, 0.3075, 0.8176], ["Ca", 0.8002, 0.1977, 0.851], ["Ca", 0.1482, 0.1301, 0.73], ["Ca", 0.9591, 0.1146, 0.6211], ["O", 0.1649, 0.8049, 0.7136], ["O", 0.6679, 0.3584, 0.5962], ["Ca", 0.178, 0.6523, 0.9383], ["Ca", 0.8875, 0.8818, 0.775], ["Al", 0.8342, 0.9214, 0.7014], ["O", 0.031, 0.6129, 0.8104], ["Al", 0.8471, 0.4399, 0.691], ["O", 0.6913, 0.7216, 0.924], ["O", 0.4495, 0.1919, 0.8418], ["O", 0.8242, 0.3153, 0.7165], ["O", 0.3494, 0.6426, 0.9068]]}, "structure_after_r2scan": {"lattice_angstrom": [[9.228, 5.328, 0.0], [-9.228, 5.328, 0.0], [0.0, 0.0, 48.87]], "sites_fractional": [["Si", 0.001, 0.4996, 0.5626], ["Si", 0.1623, 0.831, 0.5605], ["Si", 0.9985, 0.9961, 0.5601], ["Si", 0.1661, 0.3302, 0.5622], ["Si", 0.3329, 0.6668, 0.5626], ["Si", 0.3276, 0.1624, 0.5607], ["Si", 0.4958, 0.5002, 0.5592], ["Si", 0.6647, 0.8335, 0.5605], ["Si", 0.4957, 0.9997, 0.56], ["Si", 0.6647, 0.3353, 0.5614], ["Si", 0.8313, 0.6673, 0.5596], ["Si", 0.831, 0.1662, 0.5609], ["C", 0.1664, 0.6662, 0.5487], ["C", 0.33, 0.9981, 0.5481], ["C", 0.164, 0.1649, 0.5478], ["C", 0.3291, 0.499, 0.5483], ["C", 0.4982, 0.8335, 0.5481], ["C", 0.4968, 0.3315, 0.5483], ["C", 0.6637, 0.6669, 0.5476], ["C", 0.8323, 0.9999, 0.5481], ["C", 0.6647, 0.1682, 0.5485], ["C", 0.8325, 0.4989, 0.5486], ["C", 0.9986, 0.8319, 0.5466], ["C", 0.9994, 0.3317, 0.5493], ["Si", 0.1667, 0.6664, 0.5099], ["Si", 0.3325, 0.9994, 0.5092], ["Si", 0.1661, 0.1665, 0.5093], ["Si", 0.3319, 0.4998, 0.5096], ["Si", 0.4993, 0.8329, 0.5094], ["Si", 0.4995, 0.3327, 0.5094], ["Si", 0.6662, 0.6671, 0.5091], ["Si", 0.8333, 0.0, 0.5093], ["Si", 0.6666, 0.1674, 0.5094], ["Si", 0.8334, 0.4995, 0.5097], ["Si", 1.0, 0.833, 0.5088], ["Si", 0.0002, 0.333, 0.51], ["C", 0.1667, 0.5, 0.4965], ["C", 0.3333, 0.8333, 0.4965], ["C", 0.1667, 1.0, 0.4965], ["C", 0.3333, 0.3333, 0.4965], ["C", 0.5, 0.6667, 0.4965], ["C", 0.5, 0.1667, 0.4965], ["C", 0.6667, 0.5, 0.4965], ["C", 0.8333, 0.8333, 0.4965], ["C", 0.6667, 1.0, 0.4965], ["C", 0.8333, 0.3333, 0.4965], ["C", 0.0, 0.6667, 0.4965], ["C", 0.0, 0.1667, 0.4965], ["Si", 0.1667, 0.5, 0.4577], ["Si", 0.3333, 0.8333, 0.4577], ["Si", 0.1667, 1.0, 0.4577], ["Si", 0.3333, 0.3333, 0.4577], ["Si", 0.5, 0.6667, 0.4577], ["Si", 0.5, 0.1667, 0.4577], ["Si", 0.6667, 0.5, 0.4577], ["Si", 0.8333, 0.8333, 0.4577], ["Si", 0.6667, 1.0, 0.4577], ["Si", 0.8333, 0.3333, 0.4577], ["Si", 0.0, 0.6667, 0.4577], ["Si", 0.0, 0.1667, 0.4577], ["C", 0.1667, 0.6667, 0.4448], ["C", 0.3333, 0.0, 0.4448], ["C", 0.1667, 0.1667, 0.4448], ["C", 0.3333, 0.5, 0.4448], ["C", 0.5, 0.8333, 0.4448], ["C", 0.5, 0.3333, 0.4448], ["C", 0.6667, 0.6667, 0.4448], ["C", 0.8333, 0.0, 0.4448], ["C", 0.6667, 0.1667, 0.4448], ["C", 0.8333, 0.5, 0.4448], ["C", 0.0, 0.8333, 0.4448], ["C", 0.0, 0.3333, 0.4448], ["Si", 0.1667, 0.6667, 0.4062], ["Si", 0.3333, 0.0, 0.4062], ["Si", 0.1667, 0.1667, 0.4062], ["Si", 0.3333, 0.5, 0.4062], ["Si", 0.5, 0.8333, 0.4062], ["Si", 0.5, 0.3333, 0.4062], ["Si", 0.6667, 0.6667, 0.4062], ["Si", 0.8333, 0.0, 0.4062], ["Si", 0.6667, 0.1667, 0.4062], ["Si", 0.8333, 0.5, 0.4062], ["Si", 0.0, 0.8333, 0.4062], ["Si", 0.0, 0.3333, 0.4062], ["C", 1.0, 0.5, 0.3934], ["C", 0.1667, 0.8333, 0.3934], ["C", 0.0, 0.0, 0.3934], ["C", 0.1667, 0.3333, 0.3934], ["C", 0.3333, 0.6667, 0.3934], ["C", 0.3333, 0.1667, 0.3934], ["C", 0.5, 0.5, 0.3934], ["C", 0.6667, 0.8333, 0.3934], ["C", 0.5, 1.0, 0.3934], ["C", 0.6667, 0.3333, 0.3934], ["C", 0.8333, 0.6667, 0.3934], ["C", 0.8333, 0.1667, 0.3934], ["Si", 1.0, 0.5, 0.3547], ["Si", 0.1667, 0.8333, 0.3547], ["Si", 0.0, 0.0, 0.3547], ["Si", 0.1667, 0.3333, 0.3547], ["Si", 0.3333, 0.6667, 0.3547], ["Si", 0.3333, 0.1667, 0.3547], ["Si", 0.5, 0.5, 0.3547], ["Si", 0.6667, 0.8333, 0.3547], ["Si", 0.5, 1.0, 0.3547], ["Si", 0.6667, 0.3333, 0.3547], ["Si", 0.8333, 0.6667, 0.3547], ["Si", 0.8333, 0.1667, 0.3547], ["C", 0.1667, 0.6667, 0.3418], ["C", 0.3333, 0.0, 0.3418], ["C", 0.1667, 0.1667, 0.3418], ["C", 0.3333, 0.5, 0.3418], ["C", 0.5, 0.8333, 0.3418], ["C", 0.5, 0.3333, 0.3418], ["C", 0.6667, 0.6667, 0.3418], ["C", 0.8333, 0.0, 0.3418], ["C", 0.6667, 0.1667, 0.3418], ["C", 0.8333, 0.5, 0.3418], ["C", 0.0, 0.8333, 0.3418], ["C", 0.0, 0.3333, 0.3418], ["H", 0.1667, 0.6667, 0.3199], ["H", 0.3333, 0.0, 0.3199], ["H", 0.1667, 0.1667, 0.3199], ["H", 0.3333, 0.5, 0.3199], ["H", 0.5, 0.8333, 0.3199], ["H", 0.5, 0.3333, 0.3199], ["H", 0.6667, 0.6667, 0.3199], ["H", 0.8333, 0.0, 0.3199], ["H", 0.6667, 0.1667, 0.3199], ["H", 0.8333, 0.5, 0.3199], ["H", 0.0, 0.8333, 0.3199], ["H", 0.0, 0.3333, 0.3199], ["Si", 0.0018, 0.5018, 0.9975], ["Si", 0.1686, 0.8314, 0.9982], ["Si", 0.998, 0.9974, 0.0002], ["Si", 0.1691, 0.3361, 0.0066], ["Si", 0.3384, 0.6712, 0.9984], ["Si", 0.3332, 0.1645, 0.0014], ["Si", 0.5071, 0.4986, 0.9983], ["Si", 0.6676, 0.8355, 0.0011], ["Si", 0.5011, 0.0007, 0.9993], ["Si", 0.6655, 0.3301, 0.0001], ["Si", 0.8347, 0.672, 0.9995], ["Si", 0.8379, 0.1664, 0.9993], ["C", 0.1682, 0.6651, 0.0119], ["C", 0.3335, 0.998, 0.0132], ["C", 0.1651, 0.1659, 0.0127], ["C", 0.339, 0.5016, 0.0113], ["C", 0.5016, 0.8356, 0.0128], ["C", 0.5007, 0.3325, 0.0133], ["C", 0.667, 0.6671, 0.013], ["C", 0.8359, 0.0016, 0.0134], ["C", 0.6713, 0.1667, 0.0124], ["C", 0.8338, 0.5016, 0.011], ["C", 0.0026, 0.8345, 0.0123], ["C", 0.0013, 0.3355, 0.0126], ["Si", 0.1669, 0.6668, 0.0506], ["Si", 0.3337, 0.9988, 0.0513], ["Si", 0.1659, 0.1657, 0.0523], ["Si", 0.335, 0.501, 0.0516], ["Si", 0.4997, 0.8342, 0.0512], ["Si", 0.5009, 0.3335, 0.0515], ["Si", 0.6666, 0.6661, 0.0513], ["Si", 0.8333, 0.0, 0.0516], ["Si", 0.6672, 0.1659, 0.0511], ["Si", 0.8335, 0.5008, 0.0506], ["Si", 0.0001, 0.8331, 0.0511], ["Si", 0.9997, 0.334, 0.0519], ["C", 0.1667, 0.5, 0.0643], ["C", 0.3333, 0.8333, 0.0643], ["C", 0.1667, 1.0, 0.0643], ["C", 0.3333, 0.3333, 0.0643], ["C", 0.5, 0.6667, 0.0643], ["C", 0.5, 0.1667, 0.0643], ["C", 0.6667, 0.5, 0.0643], ["C", 0.8333, 0.8333, 0.0643], ["C", 0.6667, 1.0, 0.0643], ["C", 0.8333, 0.3333, 0.0643], ["C", 0.0, 0.6667, 0.0643], ["C", 0.0, 0.1667, 0.0643], ["Si", 0.1667, 0.5, 0.103], ["Si", 0.3333, 0.8333, 0.103], ["Si", 0.1667, 1.0, 0.103], ["Si", 0.3333, 0.3333, 0.103], ["Si", 0.5, 0.6667, 0.103], ["Si", 0.5, 0.1667, 0.103], ["Si", 0.6667, 0.5, 0.103], ["Si", 0.8333, 0.8333, 0.103], ["Si", 0.6667, 1.0, 0.103], ["Si", 0.8333, 0.3333, 0.103], ["Si", 0.0, 0.6667, 0.103], ["Si", 0.0, 0.1667, 0.103], ["C", 0.1667, 0.6667, 0.1159], ["C", 0.3333, 0.0, 0.1159], ["C", 0.1667, 0.1667, 0.1159], ["C", 0.3333, 0.5, 0.1159], ["C", 0.5, 0.8333, 0.1159], ["C", 0.5, 0.3333, 0.1159], ["C", 0.6667, 0.6667, 0.1159], ["C", 0.8333, 0.0, 0.1159], ["C", 0.6667, 0.1667, 0.1159], ["C", 0.8333, 0.5, 0.1159], ["C", 0.0, 0.8333, 0.1159], ["C", 0.0, 0.3333, 0.1159], ["Si", 0.1667, 0.6667, 0.1546], ["Si", 0.3333, 0.0, 0.1546], ["Si", 0.1667, 0.1667, 0.1546], ["Si", 0.3333, 0.5, 0.1546], ["Si", 0.5, 0.8333, 0.1546], ["Si", 0.5, 0.3333, 0.1546], ["Si", 0.6667, 0.6667, 0.1546], ["Si", 0.8333, 0.0, 0.1546], ["Si", 0.6667, 0.1667, 0.1546], ["Si", 0.8333, 0.5, 0.1546], ["Si", 0.0, 0.8333, 0.1546], ["Si", 0.0, 0.3333, 0.1546], ["C", 1.0, 0.5, 0.1673], ["C", 0.1667, 0.8333, 0.1673], ["C", 0.0, 0.0, 0.1673], ["C", 0.1667, 0.3333, 0.1673], ["C", 0.3333, 0.6667, 0.1673], ["C", 0.3333, 0.1667, 0.1673], ["C", 0.5, 0.5, 0.1673], ["C", 0.6667, 0.8333, 0.1673], ["C", 0.5, 1.0, 0.1673], ["C", 0.6667, 0.3333, 0.1673], ["C", 0.8333, 0.6667, 0.1673], ["C", 0.8333, 0.1667, 0.1673], ["Si", 1.0, 0.5, 0.2061], ["Si", 0.1667, 0.8333, 0.2061], ["Si", 0.0, 0.0, 0.2061], ["Si", 0.1667, 0.3333, 0.2061], ["Si", 0.3333, 0.6667, 0.2061], ["Si", 0.3333, 0.1667, 0.2061], ["Si", 0.5, 0.5, 0.2061], ["Si", 0.6667, 0.8333, 0.2061], ["Si", 0.5, 1.0, 0.2061], ["Si", 0.6667, 0.3333, 0.2061], ["Si", 0.8333, 0.6667, 0.2061], ["Si", 0.8333, 0.1667, 0.2061], ["C", 0.1667, 0.6667, 0.219], ["C", 0.3333, 0.0, 0.219], ["C", 0.1667, 0.1667, 0.219], ["C", 0.3333, 0.5, 0.219], ["C", 0.5, 0.8333, 0.219], ["C", 0.5, 0.3333, 0.219], ["C", 0.6667, 0.6667, 0.219], ["C", 0.8333, 0.0, 0.219], ["C", 0.6667, 0.1667, 0.219], ["C", 0.8333, 0.5, 0.219], ["C", 0.0, 0.8333, 0.219], ["C", 0.0, 0.3333, 0.219], ["H", 0.1667, 0.6667, 0.2409], ["H", 0.3333, 0.0, 0.2409], ["H", 0.1667, 0.1667, 0.2409], ["H", 0.3333, 0.5, 0.2409], ["H", 0.5, 0.8333, 0.2409], ["H", 0.5, 0.3333, 0.2409], ["H", 0.6667, 0.6667, 0.2409], ["H", 0.8333, 0.0, 0.2409], ["H", 0.6667, 0.1667, 0.2409], ["H", 0.8333, 0.5, 0.2409], ["H", 0.0, 0.8333, 0.2409], ["H", 0.0, 0.3333, 0.2409], ["Ca", 0.8012, 0.7918, 0.8821], ["O", 0.4312, 0.3184, 0.6346], ["O", 0.3177, 0.1541, 0.5943], ["Ca", 0.1797, 0.6857, 0.6241], ["Ca", 0.4471, 0.7063, 0.7025], ["Al", 0.8943, 0.3449, 0.7971], ["Ca", 0.2719, 0.7834, 0.744], ["O", 0.4949, 0.501, 0.5928], ["O", 0.5284, 0.3946, 0.8803], ["O", 0.6605, 0.3048, 0.6652], ["Ca", 0.8708, 0.136, 0.7426], ["O", 0.7172, 0.3196, 0.7913], ["O", 0.991, 0.0517, 0.7696], ["O", 0.9652, 0.7689, 0.8086], ["Ca", 0.4371, 0.0966, 0.6306], ["O", 0.1638, 0.8218, 0.9655], ["O", 0.728, 0.2754, 0.8865], ["Ca", 0.6337, 0.0456, 0.6876], ["O", 0.6694, 0.9993, 0.6422], ["O", 0.4226, 0.1475, 0.9208], ["Al", 0.0802, 0.0212, 0.6663], ["Ca", 0.0048, 0.105, 0.8171], ["O", 0.9976, 0.9783, 0.5935], ["Al", 0.0566, 0.6958, 0.7911], ["O", 0.6459, 0.3101, 0.9665], ["O", 0.9637, 0.3992, 0.6719], ["Al", 0.6799, 0.5628, 0.9434], ["Al", 0.7082, 0.4341, 0.8867], ["O", 0.1134, 0.2558, 0.9255], ["O", 0.6815, 0.8489, 0.9682], ["Al", 0.3582, 0.7609, 0.8842], ["O", 0.3038, 0.8831, 0.6515], ["Ca", 0.4751, 0.0847, 0.8836], ["Al", 0.4912, 0.4668, 0.7905], ["O", 0.1481, 0.8307, 0.5943], ["Al", 0.8341, 0.6937, 0.6527], ["O", 0.8814, 0.9959, 0.8552], ["O", 0.5264, 0.4963, 0.9652], ["Ca", 0.4997, 0.6614, 0.6257], ["O", 0.6784, 0.8924, 0.7143], ["O", 0.5415, 0.9095, 0.8837], ["Ca", 0.2271, 0.3912, 0.7582], ["Ca", 0.0567, 0.1094, 0.8856], ["O", 0.958, 0.6538, 0.6376], ["O", 0.4085, 0.9069, 0.7056], ["O", 0.2583, 0.708, 0.8546], ["Ca", 0.0819, 0.7592, 0.8662], ["Al", 0.9537, 0.6895, 0.7217], ["O", 0.9956, 0.4878, 0.9645], ["O", 0.2464, 0.2845, 0.8627], ["O", 0.9111, 0.8264, 0.7273], ["O", 0.5112, 0.3987, 0.8222], ["O", 0.8272, 0.6918, 0.9656], ["Al", 0.4794, 0.163, 0.9532], ["Al", 0.581, 0.435, 0.6133], ["O", 0.6681, 0.574, 0.6369], ["Al", 0.2611, 0.8873, 0.6858], ["O", 0.6719, 0.5827, 0.7798], ["O", 0.3283, 0.1584, 0.9687], ["O", 0.0082, 0.4982, 0.5955], ["Al", 0.9888, 0.8139, 0.6095], ["Ca", 0.0283, 0.4605, 0.7267], ["Ca", 0.6844, 0.4121, 0.7534], ["O", 0.0338, 0.8968, 0.8946], ["Ca", 0.4768, 0.1834, 0.8023], ["Al", 0.264, 0.2517, 0.6164], ["O", 0.6616, 0.8479, 0.5947], ["Ca", 0.8531, 0.4049, 0.6292], ["O", 0.5012, 0.005, 0.5941], ["Al", 0.6464, 0.9952, 0.6076], ["Al", 0.97, 0.1309, 0.9443], ["O", 0.1726, 0.3159, 0.5959], ["Al", 0.8148, 0.8471, 0.9467], ["Ca", 0.2536, 0.6148, 0.8159], ["O", 0.3633, 0.52, 0.7925], ["O", 0.2695, 0.5853, 0.7312], ["Ca", 0.5346, 0.8174, 0.9318], ["O", 0.3552, 0.6777, 0.9659], ["O", 0.8342, 0.6803, 0.5925], ["O", 0.9578, 0.8826, 0.6423], ["O", 0.8256, 0.5114, 0.7112], ["O", 0.9468, 0.0189, 0.6871], ["O", 0.7444, 0.4809, 0.9218], ["O", 0.1038, 0.2687, 0.7202], ["Ca", 0.1918, 0.9624, 0.9292], ["O", 0.9881, 0.9967, 0.9658], ["O", 0.143, 0.1767, 0.645], ["Ca", 0.1529, 0.3584, 0.6778], ["O", 0.2448, 0.7861, 0.7884], ["O", 0.9945, 0.6595, 0.7557], ["O", 0.2595, 0.8259, 0.9041], ["O", 0.8104, 0.15, 0.595], ["O", 0.9841, 0.3447, 0.7666], ["O", 0.8637, 0.1776, 0.9658], ["Ca", 0.3382, 0.413, 0.9045], ["Ca", 0.5423, 0.4483, 0.6736], ["O", 0.2142, 0.0275, 0.6874], ["O", 0.3419, 0.6716, 0.5959], ["Ca", 0.8165, 0.3286, 0.9347], ["O", 0.5014, 0.016, 0.9658], ["O", 0.3896, 0.5447, 0.6679], ["O", 0.749, 0.7003, 0.6826], ["O", 0.4339, 0.3152, 0.767], ["O", 0.8498, 0.9903, 0.9229], ["O", 0.8261, 0.5886, 0.8666], ["Ca", 0.7748, 0.5361, 0.8212], ["Al", 0.413, 0.3041, 0.8523], ["O", 0.879, 0.2143, 0.8204], ["Ca", 0.7515, 0.1019, 0.8592], ["Ca", 0.1133, 0.0693, 0.7289], ["Ca", 0.9158, 0.0694, 0.6261], ["O", 0.1159, 0.7462, 0.7046], ["O", 0.6579, 0.344, 0.5962], ["Ca", 0.1842, 0.6509, 0.9379], ["Ca", 0.8575, 0.8062, 0.7735], ["Al", 0.81, 0.8581, 0.7021], ["O", 0.9975, 0.5288, 0.8087], ["Al", 0.802, 0.3647, 0.6893], ["O", 0.688, 0.7069, 0.9242], ["O", 0.403, 0.1365, 0.8447], ["O", 0.7712, 0.238, 0.7152], ["O", 0.3528, 0.629, 0.907]]}, "definitions": "The barrier for holes is the channel's valence edge less the insulator's, and that for electrons is the insulator's conduction edge less the channel's. By our own rule, the glass's valence edge passes over one filled level for every 20 anions, which in oxides usually puts it 0.2 to 0.7 eV under the highest, and with nitrogen can put it further. Its conduction edge passes over up to as many empty levels that are spread over fewer than ten atoms.", "run_times": ["r²SCAN and HSE06 on the channel's crystal (8 atoms): 8 s on 16 vCPUs (Intel Xeon).", "melt, quench and vibrations of the glass with PET-MAD, 6 runs (121 atoms): 2,445 to 3,901 s each on 4 vCPUs (AMD EPYC).", "r²SCAN relaxation of the glass in the DFT code, 6 runs (121 atoms): 90 to 848 s each on 16 vCPUs (AMD EPYC).", "levels of the glass in the DFT code, once with HSE06 and twice with dielectric-dependent PBE0, 6 runs (121 atoms): 281 to 535 s each on 16 vCPUs (AMD EPYC, Intel Xeon).", "melt and quench of the insulator on the channel with PET-MAD, 10 runs (290 atoms): 707 to 3,096 s each on 16 vCPUs (AMD EPYC, Intel Xeon).", "r²SCAN relaxation of the stack in the DFT code, 10 runs (386 atoms): 170 to 411 s each on 16 vCPUs (AMD EPYC, Intel Xeon)."]}